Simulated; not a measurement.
{"formula": "Rb3SnBiSb2", "space_group": "Cm", "property": "plasma frequency and Fermi velocity", "method": {"name": "r²SCAN+rVV10", "program": "The DFT code and BoltzTraP2 26.3.1", "known_error": "In our tests on 28 metals, its plasma frequencies missed the measured ones by 13% in the median and were mostly too high, most of all in the magnets Fe and FeSn, at 1.7 and 2.6 times the measured."}, "notes": ["BoltzTraP2 interpolated the bands from 4508 irreducible k-points. The sums over the Fermi surface are at 300 K, without spin–orbit coupling. The plasma frequency is Drude's, unscreened. All electrons are taken to have one mean free path λ, which isn't calculated. Correlations that make electrons heavier are left out."], "caution": "Some of these results are doubtful; see the notes after them.", "structure": {"cell": {"a": 18.241, "b": 4.398, "c": 7.243, "beta": 96.77}, "sites": [["Rb", "2a", 0, 0, 0], ["Rb", "2a", 0.2922, 0, 0.7532], ["Rb", "2a", 0.5873, 0, 0.4923], ["Sn", "2a", 0.3784, 0, 0.2373], ["Bi", "2a", 0.9163, 0, 0.5025], ["Sb", "2a", 0.219, 0, 0.2491], ["Sb", "2a", 0.6662, 0, 0.0089]], "relaxed_in": "r²SCAN+rVV10", "starting_structure": "a calculated one, made by putting other elements into a structure from the Materials Project or the Crystallography Open Database and relaxing it with the learned potential PET-OMat"}, "values": {"plasma_frequency_eV": 0.3, "rms_fermi_velocity_1e5_m_per_s": 2.6, "resistivity_times_mean_free_path_1e-16_ohm_m2": null, "lowest_plasma_frequency_eV": 0.23, "highest_plasma_frequency_eV": 0.36, "resistivity_times_mean_free_path_along_best_axis_1e-16_ohm_m2": null, "resistivity_times_mean_free_path_along_worst_axis_1e-16_ohm_m2": null}, "ground_state": {"method": "r²SCAN+rVV10", "program": "dft", "energy_above_hull_meV_per_atom": 28, "magnetic_order": "none"}, "notes_on_the_results": {"notes": ["The plasma frequency is 0.36 eV along b, 0.29 at 4° from a and 0.23 at 4° from the normal to the ab plane, with a root mean square of 0.30. On their own k-mesh, these sums have 0.021 states per eV and atom at the Fermi level.", "The resistivity times λ is 1200 × 10⁻¹⁶ Ω m² along b, 1700 normal to the bc plane and 2400 along c, with a harmonic mean of 1600. A product of over 999 isn't given as a value, since it is only rough, and the k-mesh's noise can make it far too low.", "In this method it has few carriers, whose number rests on a slight overlap of the bands, so these figures are only rough.", "The remaining notes are on the crystal's structure and ground state.", "The ground state's bands, in r²SCAN+rVV10, touch or overlap only slightly, and that functional can close a real gap."]}, "run_times": {"this_property": ["r²SCAN+rVV10 single point with band energies, 10 runs (7 atoms, 100 k-points): from 11 s (bands at 82 k-points) to 2.2 min (bands at 2,254 k-points) on 16 vCPUs, summing to 9.1 min.", "BoltzTraP2, band interpolation and Boltzmann transport, 4 runs (7 atoms, 2 bands): from 2 s (82 irreducible k-points) to 9 s (1,574 irreducible k-points) on 4 vCPUs (AMD EPYC), summing to 16 s.", "BoltzTraP2, band interpolation and Boltzmann transport (7 atoms, 2 bands, 4,508 irreducible k-points): 44 s on 32 vCPUs (AMD EPYC).", "Together these used 2.8 vCPU-hours."]}}